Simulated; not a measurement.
{"formula": "BiInMoO6", "space_group": "P-31c", "property": "relaxed structure and formation energy", "method": {"name": "r²SCAN", "program": "dft", "known_error": "On oxides and halides in our tests, it missed measured formation enthalpies by 0.07 eV per atom and volumes by 1% on average. Its competing phases and elements may have used any of our builds. Put on one zero, their energies agreed within 0.13 meV per atom in nine of ten, but about one magnetic run in fifty ended in another state."}, "notes": ["A learned potential took the relaxation's first steps, and DFT finished it. No distortion of lower symmetry was looked for, except any that an order of spins or orbitals brings, so the crystal may be unstable against one.", "The values with spin–orbit coupling rest on a further run, with no atom moved. All the others leave it out. In our tests on four compounds of Pb, formation energies lay 0.12 eV per atom below measured enthalpies on average without the coupling, and 0.03 below with it.", "The hull is built from a list of measured and predicted phases of these elements, in the same method. Most of those were relaxed by a learned potential and then loosely by DFT, which in a few left the potential's cell as it was.", "In our tests the cohesive energies of 22 transition metals missed by 0.4 eV per atom on average, and a compound carries its elements' errors in proportion.", "Without spin–orbit coupling, which lowers free atoms of Tl, Pb, Bi and Po, the cohesive energy is too high.", "Our list of phases has no other structure of this formula, so none was compared."], "structure": {"cell": {"a": 5.397, "c": 9.667}, "sites": [["Bi", "2b", 0, 0, 0], ["In", "2c", "1/3", "2/3", 0.25], ["Mo", "2d", "2/3", "1/3", 0.25], ["O", "12i", 0.0316, 0.3798, 0.6376]], "relaxed_in": "r²SCAN", "before_relaxation": {"source": "a calculated one from the Alexandria database", "space_group": "P-31c", "cell": {"a": 5.468, "c": 9.8}, "sites": [["Bi", "2b", 0, 0, 0], ["In", "2c", "1/3", "2/3", 0.25], ["Mo", "2d", "2/3", "1/3", 0.25], ["O", "12i", 0.031, 0.3777, 0.6375]]}}, "values": {"formation_energy_eV_per_atom": -1.738, "energy_above_hull_meV_per_atom": 134, "cohesive_energy_eV_per_atom": 4.78, "band_gap_eV": 1.01, "gap_is_direct": false, "least_direct_gap_eV": 1.3, "density_g_per_cm3": 7.02, "volume_Å3_per_atom": 13.55, "magnetic_order": "none", "formation_energy_with_spin_orbit_eV_per_atom": -1.677, "band_gap_with_spin_orbit_eV": 0.92, "least_direct_gap_with_spin_orbit_eV": 1.24, "dimensions_of_bonding": 3, "is_polar": false, "nearest_neighbours_Å": {"Mo–O": 1.93, "In–O": 2.15, "Bi–O": 2.38}, "neighbours": {"Bi": "6 O at 2.38 Å [BiO₆ octahedron]", "In": "6 O at 2.15 Å [InO₆ octahedron, angles 75 to 97°]", "Mo": "6 O at 1.93 Å [MoO₆ octahedron]", "O": "1 Mo at 1.93 Å, 1 In at 2.15 Å and 1 Bi at 2.38 Å"}, "shortest_distances_of_other_pairs_Å": {"In–Mo": 3.12, "Bi–In": 3.94, "Bi–Mo": 3.94}, "lowest_mixture_of_other_formulas": [{"formula": "Bi3InMo2O12", "space_group": "C2/c", "share_of_atoms": 0.667, "formation_energy_eV_per_atom": -1.822, "structure_is_by_analogy": true}, {"formula": "In2Mo3O12", "space_group": "P2_1/c", "share_of_atoms": 0.21, "formation_energy_eV_per_atom": -2.044, "structure_is_from": "the Materials Project"}, {"formula": "In2O3", "space_group": "Ia-3", "share_of_atoms": 0.123, "formation_energy_eV_per_atom": -1.851, "structure_is_from": "the Materials Project"}], "energy_above_that_mixture_meV_per_atom": 134}, "notes_on_the_results": {"notes": ["Through its 6 O, Bi shares corners with 6 In and 6 Mo. Through its 6 O, In shares edges with 3 Mo, and corners with 6 Bi. Through its 6 O, Mo shares edges with 3 In, and corners with 6 Bi.", "The formation energy is relative to rhombohedral Bi, tetragonal In, bcc Mo and O₂ molecules.", "No moments survive from a start with parallel spins.", "The band gap is indirect, from Γ to M. The least direct gap lies at Γ.", "At its size, the gap in r²SCAN is typically 20 to 40% too narrow, by our tests, and can be under half the real one."]}, "run_times": {"relaxation_and_ground_state": ["The learned potential PET-MAD, first guess at the structure, which DFT may not use (18 atoms): 17 s on 4 vCPUs (AMD EPYC).", "r²SCAN single point, 3 runs (18 atoms): from 8 s (32 k-points) to 16 s (196 k-points) on 4 vCPUs (AMD EPYC), summing to 38 s.", "r²SCAN relaxation (18 atoms, 48 k-points, 6 steps): 14 s on 4 vCPUs (AMD EPYC).", "r²SCAN single point with band energies (18 atoms, 48 k-points, bands at 52 k-points): 8 s on 16 vCPUs (AMD EPYC).", "r²SCAN single point with band energies (18 atoms, 48 k-points, bands at 9 k-points): 9 s on 4 vCPUs (AMD EPYC).", "r²SCAN+SOC single point with band energies (18 atoms, 32 k-points, bands at 9 k-points): 11 s on 16 vCPUs (AMD EPYC).", "Together these used 10 vCPU-minutes."]}}